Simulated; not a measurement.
{"formula": "VPd9Au2", "space_group": "P4/mmm", "property": "Bader charges", "method": {"name": "r²SCAN, with Bader's analysis of the density", "program": "our DFT code", "known_error": "In our tests on over 100 crystals, our DFT code's and VASP's mean charges of an element differed by 0.01 e in the median, and by about 0.3 e at most, in perchlorates, where our DFT code's match a calculation with all the electrons."}, "notes": ["Sites are numbered by element in the order of the structure's list, and are given only where an element's atoms differ by 0.05 e or more.", "A Bader charge is not an oxidation state: in a salt it's usually smaller, and in an alloy it also counts how the atoms share the space.", "Our own script averages the atoms' charges, and gives any maximum of the density on a bond between two like atoms of a non-metal or metalloid to those atoms.", "The values leave out spin–orbit coupling.", "The remaining notes are on the crystal's structure and ground state.", "r²SCAN can give a metal moments that are too large, or that the real one lacks, and can choose the wrong order."], "caution": "Some of these results are doubtful; see the notes after them.", "values": {"mean_charges_e": null}, "structure": {"cell": {"a": 3.926, "c": 11.829}, "sites": [["V", "1a", 0, 0, 0], ["Pd", "1c", 0.5, 0.5, 0], ["Pd", "2e", 0, 0.5, 0.5], ["Pd", "2h", 0.5, 0.5, 0.3273], ["Pd", "4i", 0, 0.5, 0.1568], ["Au", "2g", 0, 0, 0.3309]], "relaxed_in": "r²SCAN", "starting_structure": "a calculated one from the Alexandria database"}, "ground_state": {"method": "r²SCAN", "program": "our DFT code", "energy_above_hull_meV_per_atom": 14, "magnetic_order": "antiferromagnetic"}, "notes_on_the_results": {"notes": ["A run for this analysis departs from the ground state's: a moment differs by 1.41 μB. So one of the two isn't converged, or they are in different states. For that reason its figures, which follow, don't count as the crystal's values.", "Bader charges, in e, as each element's mean: V +1.34, Pd −0.11 and Au −0.18.", "Where an element's atoms differ, their charges by site are: Pd1 −0.32, Pd2 +0.04, Pd3 +0.03 and Pd4 −0.20.", "The atoms' regions have mean volumes, in Å³, of: V 9.9, Pd 15.3 and Au 17.3."]}, "run_times": {"this_property": ["Our DFT code, r²SCAN single point with Bader charges, 2 runs (24 atoms, 294 k-points, spin-polarised): 4.2 to 5.3 min each on 16 vCPUs."]}}